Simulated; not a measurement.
{"formula": "LaCu5", "space_group": "P6/mmm", "property": "Bader charges", "method": {"name": "r²SCAN, with Bader's analysis of the density", "program": "our DFT code", "known_error": "In our tests on over 100 crystals, our DFT code's and VASP's mean charges of an element differed by 0.01 e in the median, and by about 0.3 e at most, in perchlorates, where our DFT code's match a calculation with all the electrons."}, "notes": ["A Bader charge is not an oxidation state: in a salt it's usually smaller, and in an alloy it also counts how the atoms share the space.", "Our own script averages the atoms' charges, and gives any maximum of the density on a bond between two like atoms of a non-metal or metalloid to those atoms.", "Electrons between the atoms, as in an electride, count as an atom's unless the density has a maximum there."], "caution": "The crystal's structure or ground state is in some doubt; see the notes after the results.", "values": {"mean_charges_e": {"La": 1.48, "Cu": -0.3}, "mean_basin_volumes_Å3": {"La": 20.9, "Cu": 14.5}}, "structure": {"cell": {"a": 5.146, "c": 4.067}, "sites": [["La", "1a", 0, 0, 0], ["Cu", "2c", "1/3", "2/3", 0], ["Cu", "3g", 0.5, 0, 0.5]], "relaxed_in": "r²SCAN", "starting_structure": "a calculated one from the Materials Project"}, "ground_state": {"method": "r²SCAN", "program": "our DFT code", "energy_above_hull_meV_per_atom": 0, "magnetic_order": "none"}, "notes_on_the_results": {"notes": ["The remaining notes are on the crystal's structure and ground state.", "Learned potentials relaxed some other structures of this formula and put them higher, and DFT didn't calculate them, so one may still be lower."]}, "run_times": {"this_property": ["Our DFT code, r²SCAN single point with Bader charges (6 atoms, 1,200 k-points): 12 s on 4 vCPUs (AMD EPYC)."]}}